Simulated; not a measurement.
{"formula": "BaAu2Ge", "space_group": "I-4m2", "property": "Mössbauer parameters", "of": {"nucleus": "197Au"}, "method": {"name": "r²SCAN", "program": "dft", "known_error": "Those of linear gold(I) were 11 to 38% too small, and those of square-planar gold(III) up to 1.9 mm/s off, most of all where the measured one is near zero."}, "notes": ["Spin–orbit coupling is left out, which can move the gradients at and beside Au. In our tests it moved some heavy elements' by next to nothing, and Bi's in Bi₂Se₃ by over half.", "The line was fitted to shifts from −1.47 to +2.45 mm/s, so one outside that range may be further off."], "values": {"sites": {"Au": {"isomer_shift_mm_per_s": null, "quadrupole_splitting_mm_per_s": -5.2, "Vzz_1e21_V_per_m2": -47.3, "asymmetry": 0.47, "Vzz_axis": "at right angles to c"}}}, "structure": {"cell": {"a": 4.699, "c": 9.714}, "sites": [["Ba", "2a", 0, 0, 0], ["Au", "4e", 0, 0, 0.352], ["Ge", "2c", 0, 0.5, 0.25]], "relaxed_in": "r²SCAN", "starting_structure": "a guess, made by putting other elements into another crystal's structure, and relaxing or resizing it with learned potentials"}, "ground_state": {"method": "r²SCAN", "program": "dft", "energy_above_hull_meV_per_atom": 8, "magnetic_order": "none"}, "notes_on_the_results": {"notes": ["The parameters are for atoms at rest. Velocities are for the γ ray of 77.3 keV. The splitting has the sign of eQVzz, for the ground level's tabulated quadrupole moment Q of +547 mb (Stone, IAEA, INDC(NDS)-0833, 2021).", "At Au the isomer shift comes out as +4.34 mm/s.", "By Löwdin's projections in the DFT code, Au's d orbitals hold 9.68 electrons, and dxy + dx²−y² − (dxz + dyz)/2 − dz² is +0.12, with z along the axis of Vzz. These counts move charge from anions to cations, so they compare only between sites with like neighbours, and to about 0.03 electron. A positive imbalance makes Vzz more positive, but uneven p orbitals, which aren't counted, often outweigh it.", "The isomer shift is against a source in Pt, from the density at the nucleus by a straight line that is fitted to the measured shifts of 12 sites. It misses those by nearly a fifth of their range, so the shift isn't given as a value."]}, "run_times": {"this_property": ["r²SCAN single point with electric field gradients (4 atoms, 9,216 k-points): 96 s on 4 vCPUs (Intel Xeon).", "r²SCAN single point with electric field gradients on a coarser k-mesh as a check (4 atoms, 3,888 k-points): 59 s on 4 vCPUs (Intel Xeon).", "r²SCAN single point (4 atoms, 2,025 k-points): 37 s on 4 vCPUs (AMD EPYC).", "Together these used 13 vCPU-minutes."]}}